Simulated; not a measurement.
{"subject": "SiGe with S on 1.56% of the Si sites (3.7×10²⁰ cm⁻³)", "series": ["Dopants on 1.56% of the Si sites of SiGe (3.7×10²⁰ cm⁻³)", "S on Si in SiGe"], "host": {"name": "SiGe", "space_group": "F-43m", "conventional_vectors_ang": {"a": [5.547, 0.0, 0.0], "b": [0.0, 5.547, 0.0], "c": [0.0, 0.0, 5.547]}, "about": "Its lattice was relaxed beforehand in our DFT code, with r²SCAN. It's an ordered model of an alloy whose real crystals are usually disordered.", "conduction_edge_at": "0.83 of the way from Γ to X", "valence_edge_at": "Γ"}, "cell": {"about": "One neutral dopant in a periodic cell with the undoped lattice, so the dopants form an ordered array, all of them substitutional, with no pairs, clusters or compensating defects. It doesn't show whether so much can be dissolved, or how much of it would be active in a real sample. In particular, one neutral dopant can't form a negative DX centre by taking another's electron.", "formula": "Ge64Si63S", "nearest_dopants_apart_ang": 15.7, "vectors_ang": [[0.0, 11.094, 11.094], [11.094, 0.0, 11.094], [11.094, 11.094, 0.0]]}, "structure": {"method": "r²SCAN in VASP 6.6.1 (our patched build), on a k-mesh of 3×3×3, through Γ, with our own optimiser. PBEsol first relaxed 6 starts with no symmetry in a cell of 64 atoms: the dopant on its site, with its neighbours moved out or in, with a bond broken in either of two ways, and shaken. r²SCAN then relaxed the lowest few there, each with the symmetry that it nearly had, and the best once more with no symmetry and a bond stretched. The lowest, and up to three others that might be lower at this concentration, were then relaxed in this cell. A form with less symmetry is taken only if it's lower by about 0.03 eV. In r²SCAN, a dopant whose valence differs from the replaced atom's began with a moment, and unless one is given lost it, or was lower without it. A hybrid's own relaxation, which wasn't run, might trap a carrier that this leaves free.", "known_error": "The search can miss a lower form for a dopant with two or more spare electrons. ", "site": "Si site, beside 4 Ge", "point_group": "-43m", "keeps_the_site's_symmetry": true, "dopant's_move_ang": 0.0, "bonds_ang": ["Ge 2.528", "Ge 2.528", "Ge 2.528", "Ge 2.528"], "the_replaced_atom's_bonds_ang": ["Ge 2.402", "Ge 2.402", "Ge 2.402", "Ge 2.402"], "atoms_near_the_dopant_ang": ["S 0.000 0.000 0.000", "Ge 1.460 -1.460 1.460", "Ge 1.460 1.460 -1.460", "Ge -1.460 -1.460 -1.460", "Ge -1.460 1.460 1.460", "Si 2.781 2.781 0.014", "Si -2.781 -2.781 0.014", "Si 2.781 0.014 2.781", "Si -0.014 -2.781 2.781", "Si -2.781 0.014 -2.781", "Si -0.014 2.781 -2.781", "Si 0.014 2.781 2.781", "Si -2.781 -0.014 2.781", "Si -2.781 2.781 -0.014", "Si 0.014 -2.781 -2.781", "Si 2.781 -0.014 -2.781", "Si 2.781 -2.781 -0.014"], "other_forms": [{"energy_over_it_eV": 0.21, "site": "Si site, beside 4 Ge", "point_group": "3m", "keeps_the_site's_symmetry": false, "dopant's_move_ang": 0.98, "bonds_ang": ["Ge 2.383", "Ge 2.383", "Ge 2.383", "Ge 3.170"]}], "notes": ["Another site or form lies close, and the other methods might prefer it."]}, "lattice_strain": {"method": "r²SCAN in VASP 6.6.1 (our patched build): the doped cell's stress, less the undoped cell's and corrected for the plane waves' cutoff and the forces left on its atoms, over the host's stiffness. This is the strain that would free the cell, to first order, averaged over the dopant's orientations. It includes the free carriers' own effect. The bands below are at the undoped lattice, and the gap's further change is the undoped host's under this strain, in r²SCAN.", "known_error": "Against measured lattices, for 17 dopants in Si, Ge, diamond, GaAs, GaSb and two oxides, the median error in the strain over the dopants' density was 0.25 Å³, or 9%, with every sign right, which passed our check. In those oxides, Nb's in SrTiO₃ was 1% too large, and Sn's in In₂O₃ 37% too small. It has no layered host.", "mean_linear_strain_percent": 0.04, "linear_strain_over_the_dopants'_density_ang3": 1.11, "gap's_further_change_eV": 0.002}, "bands": {"method": "Each method is a self-consistent run in VASP 6.6.1 (our patched build) on the structure above, with a Gaussian smearing of 0.08 eV and no spin–orbit coupling. Our own script unfolds its orbitals by projecting them on the host's Bloch states. A doped cell's band edge is where most of the weight of the host's edge state has gone, so the dopant's own states may lie in the gap beyond it. Where the dopant splits degenerate states, an edge or valley is the mean of those that fold onto one k-point of the cell. Changes are from the same cell with no dopant, and an edge's own shift is against the mean potential at the cores of the host's atoms beyond the dopant's neighbours. A share on an atom is that of the weight within all the atoms' spheres. Carriers count as free where over half of their orbital (or 35%, if that gives a whole number of them) lies on the host's few states nearest the edge, or nearly all on its nearest dozen, and the edge itself holds some. Two filled orbitals that share one such state evenly count as one. The plane waves reach 330 eV, with the PAW files Ge_GW, S_GW and Si_GW. Levels are from the doped cell's valence edge, and their ranges are over the k-points that were run. The dopant's own are the states with over a quarter of their weight on it, within the energies that were looked at. For these levels, an edge that isn't well defined is taken as the undoped cell's, aligned by the potential at the cores, or, in a cell with no free carriers or partly filled band, as its lowest empty level, if that is higher.", "known_error": "Which of a dopant's carriers are bound, and its own levels, weren't checked against measurements, and one dopant in a cell can't be a mixture of charge states. Mo on 6.25% of In₂O₃'s In sites has no free electrons here in HSE06, though measured Mo-doped films have 2 to 5×10²⁰ cm⁻³. In our tests on F in ZnO and Al in Si, a cutoff of 620 eV with finer grids moved the meta-GGAs' change of gap, Fermi level and mass by at most 1%. For Al in 54 atoms of Si, a finer k-mesh moved HSE06's by 3%, 1% and under 1%. The array's shape matters. For 147 dopants in two shapes of cell, scaled to one concentration, r²SCAN's change of gap differed by a median of 0.012 eV (28% of it), and for one in ten by over 0.04 eV, or more than its own size.", "HSE06, a screened hybrid": {"k_mesh": "2×2×2, through Γ", "spin": "It was run without spin.", "outcome": "The dopant mixes so strongly with the host's conduction band that its electrons are neither clearly free nor clearly bound, so they are given no number, Fermi level or mass.", "undoped_gap_eV": 1.092, "conduction_edge": {"note": "It isn't well defined, since the dopant spreads its weight over levels that lie well apart.", "split_between": [{"shift_eV": -0.322, "weight_percent": 23}, {"shift_eV": 0.021, "weight_percent": 54}, {"shift_eV": 0.144, "weight_percent": 22}]}, "valence_edge": {"shift_eV": -0.046, "weight_kept_percent": 97, "on_the_dopant_percent": 0.7}, "gap_between_the_cell's_filled_and_empty_bands_at_the_k_points_run_eV": 0.173, "next_valleys": [{"band": "conduction", "at": "L", "from_the_edge_when_undoped_eV": 0.427, "change_eV": null}], "conduction_band_at_the_level_that_one_electron_for_each_dopant_would_reach": {"slope_over_the_undoped_band's": 0.97, "at_each_pair_of_k_points": [0.98, 0.96], "with_only_the_seven_nearest_put_down_to_the_array": 0.94, "with_the_array's_own_slowing": 0.92, "weight_kept_percent": 82, "on_the_dopant_percent": 2.7, "mostly_in_its_shell": "p", "on_the_replaced_atom_when_undoped_percent": 0.7}, "impurity_bands_in_the_gap": [{"range_at_its_few_k_points_eV": [0.41, 0.94], "on_the_dopant_percent": 12, "on_its_neighbours_percent": 39, "can_hold_electrons": 2}], "energies_looked_at_eV": [-1.0, 3.0], "notes": ["Its k-mesh is too coarse to give a wide band's mean level or filling, and may part one such band into several entries."]}, "r²SCAN, a meta-GGA": {"k_mesh": "5×5×5, through Γ", "spin": "It was run without spin.", "outcome": "The dopant mixes so strongly with the host's conduction band that its electrons are neither clearly free nor clearly bound, so they are given no number, Fermi level or mass.", "undoped_gap_eV": 0.774, "conduction_edge": {"note": "It isn't well defined, since the dopant spreads its weight over levels that lie well apart.", "split_between": [{"shift_eV": -0.225, "weight_percent": 33}, {"shift_eV": 0.028, "weight_percent": 40}, {"shift_eV": 0.146, "weight_percent": 25}]}, "valence_edge": {"shift_eV": -0.047, "weight_kept_percent": 97, "on_the_dopant_percent": 0.8}, "gap_between_the_cell's_filled_and_empty_bands_at_the_k_points_run_eV": 0.038, "next_valleys": [{"band": "conduction", "at": "L", "from_the_edge_when_undoped_eV": 0.421, "change_eV": null}], "impurity_bands_in_the_gap": [{"mean_eV": 0.62, "range_eV": [0.23, 0.75], "filled_percent": 95, "on_the_dopant_percent": 12, "on_its_neighbours_percent": 40, "can_hold_electrons": 2}], "energies_looked_at_eV": [-1.0, 2.6]}, "TASK, a meta-GGA made for band gaps": {"k_mesh": "5×5×5, through Γ", "spin": "It was run without spin.", "outcome": "The dopant mixes so strongly with the host's conduction band that its electrons are neither clearly free nor clearly bound, so they are given no number, Fermi level or mass.", "undoped_gap_eV": 1.105, "conduction_edge": {"note": "It isn't well defined, since the dopant spreads its weight over levels that lie well apart.", "split_between": [{"shift_eV": -0.299, "weight_percent": 25}, {"shift_eV": -0.003, "weight_percent": 40}, {"shift_eV": 0.121, "weight_percent": 33}]}, "valence_edge": {"shift_eV": -0.05, "weight_kept_percent": 97, "on_the_dopant_percent": 0.8}, "gap_between_the_cell's_filled_and_empty_bands_at_the_k_points_run_eV": 0.076, "next_valleys": [{"band": "conduction", "at": "L", "from_the_edge_when_undoped_eV": 0.541, "change_eV": null}], "conduction_band_at_the_level_that_one_electron_for_each_dopant_would_reach": {"slope_over_the_undoped_band's": 0.94, "at_each_pair_of_k_points": [0.95, 0.92], "with_only_the_seven_nearest_put_down_to_the_array": 0.92, "with_the_array's_own_slowing": 0.93, "weight_kept_percent": 71, "on_the_dopant_percent": 4.8, "mostly_in_its_shell": "p", "on_the_replaced_atom_when_undoped_percent": 0.7}, "impurity_bands_in_the_gap": [{"mean_eV": 0.88, "range_eV": [0.49, 1.02], "filled_percent": 98, "on_the_dopant_percent": 13, "on_its_neighbours_percent": 43, "can_hold_electrons": 2}], "energies_looked_at_eV": [-1.1, 3.0]}, "LAK, a meta-GGA made for gaps and bonding": {"k_mesh": "5×5×5, through Γ", "spin": "It was run without spin.", "outcome": "The dopant mixes so strongly with the host's conduction band that its electrons are neither clearly free nor clearly bound, so they are given no number, Fermi level or mass.", "undoped_gap_eV": 1.111, "conduction_edge": {"note": "It isn't well defined, since the dopant spreads its weight over levels that lie well apart.", "split_between": [{"shift_eV": -0.277, "weight_percent": 24}, {"shift_eV": 0.006, "weight_percent": 44}, {"shift_eV": 0.123, "weight_percent": 30}]}, "valence_edge": {"shift_eV": -0.046, "weight_kept_percent": 97, "on_the_dopant_percent": 0.7}, "gap_between_the_cell's_filled_and_empty_bands_at_the_k_points_run_eV": 0.082, "next_valleys": [{"band": "conduction", "at": "L", "from_the_edge_when_undoped_eV": 0.451, "change_eV": null}], "conduction_band_at_the_level_that_one_electron_for_each_dopant_would_reach": {"slope_over_the_undoped_band's": 0.95, "at_each_pair_of_k_points": [0.97, 0.94], "with_only_the_seven_nearest_put_down_to_the_array": 0.93, "with_the_array's_own_slowing": 0.93, "weight_kept_percent": 75, "on_the_dopant_percent": 4.0, "mostly_in_its_shell": "p", "on_the_replaced_atom_when_undoped_percent": 0.7}, "impurity_bands_in_the_gap": [{"mean_eV": 0.9, "range_eV": [0.53, 1.03], "filled_percent": 98, "on_the_dopant_percent": 13, "on_its_neighbours_percent": 43, "can_hold_electrons": 2}], "energies_looked_at_eV": [-1.0, 2.9]}}, "run_times": ["PBEsol relaxation of a doped cell in VASP, 6 runs (64 atoms): 243 to 337 s each on 8 vCPUs (AMD EPYC, Intel Xeon).", "r²SCAN relaxation of a doped cell in VASP, 3 runs (64 atoms): 412 to 569 s each on 16 vCPUs (AMD EPYC, Intel Xeon).", "r²SCAN relaxation of a doped cell in VASP, 3 runs (64 to 128 atoms): 542 to 811 s each on 32 vCPUs (AMD EPYC).", "r²SCAN bands of the doped cell in VASP (128 atoms): 3,029 s on 32 vCPUs (AMD EPYC).", "r²SCAN stress of the doped cell in VASP (128 atoms): 1,807 s on 32 vCPUs (AMD EPYC).", "r²SCAN stress of the undoped cell in VASP (128 atoms): 1,662 s on 32 vCPUs (AMD EPYC).", "r²SCAN bands of the undoped cell in VASP (128 atoms): 1,457 s on 32 vCPUs (Intel Xeon).", "TASK bands of the doped cell in VASP (128 atoms): 1,855 s on 32 vCPUs (AMD EPYC).", "TASK bands of the undoped cell in VASP (128 atoms): 1,168 s on 32 vCPUs (AMD EPYC).", "LAK bands of the doped cell in VASP (128 atoms): 1,426 s on 32 vCPUs (AMD EPYC).", "LAK bands of the undoped cell in VASP (128 atoms): 1,206 s on 32 vCPUs (AMD EPYC).", "HSE06 bands of the doped cell in VASP (128 atoms): 11,187 s on 32 vCPUs (AMD EPYC).", "HSE06 bands of the undoped cell in VASP (128 atoms): 9,021 s on 32 vCPUs (Intel Xeon).", "HSE06 bands of the undoped cell with carriers in a uniform background in VASP (128 atoms): 10,440 s on 32 vCPUs (AMD EPYC)."]}